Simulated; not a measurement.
{"material": "Pm-3m SrTiO₃(100) on Fm-3m Ag(100)", "what": "A dielectric film's permittivity, and the inverse capacitance of its ideal interface, calculated in r²SCAN+rVV10", "check_against_measurements": "The interface capacitance from this method failed its check against measurements, so it is only an ideal, abrupt interface's and shouldn't be taken for a real device's. On six measured capacitors it did worse than guessing, being about 60 m²/F too low for two of amorphous Al₂O₃, for which sapphire stood in, and from 7 too low to 9 too high for the others. The permittivities were far better than guessing, but also missed the bars that were set beforehand: the static one through a few crystals with soft modes, and the electronic one narrowly.", "cell": {"method": "Both lattices are from r²SCAN+rVV10 in VASP, and the electrode is strained to fit the film. This is the pair's smallest fit, whose faces needn't be those that would grow. The learned potential PET-MAD, with D3's dispersion, relaxed 32 placings and chose the endings and how the two lie. r²SCAN+rVV10 in our DFT code then relaxed the stack to 0.01 eV/Å, within any symmetry that it nearly had, and with the electrode's last 3 Å held where that potential left it. The DFT runs have no spin. It wasn't searched for unstable modes, and nothing tests whether the two would react.", "film": {"bulk_lattice_lengths_A": [3.902, 3.902, 3.902], "atoms": 30, "thickness_between_outer_atoms_A": 21.5, "plane_at_the_interface_before_relaxing": "1 Ti and 2 O"}, "electrode": {"bulk_lattice_lengths_A": [4.083, 4.083, 4.083], "atoms": 10, "thickness_between_outer_atoms_A": 8.6, "plane_at_the_interface_before_relaxing": "2 Ag", "strain_in_the_plane": "−4.4% and −4.4%"}, "shortest_distance_across": "2.41 Å, from the electrode's Ag to the film's O"}, "with_frozen_ions": {"method": "r²SCAN+rVV10, with electrons and then holes drawn in by a charged sheet over the film. The ions are frozen.", "program": "our DFT code", "no_value": "The gate changed the filling of the film's own levels by more than our limit, which is 2% of the added carriers, with both electrons and holes. That says nothing of a real stack's leakage, since this functional's gaps are too narrow and the levels may belong to the film's cut faces."}, "bulk_crystal": {"method": "The dielectric response of the film's bulk crystal in r²SCAN+rVV10, along the film's normal, at 0 K and in a fixed cell", "program": "our DFT code", "known_error": "Against measurements, the electronic value was 5% too high on average (41 crystals). The static one was a median of 5% off (43), but up to 60% too high where a mode is soft, and over three times too high in rutile.", "why_null": "The crystal has an unstable mode at 0 K, and so no static permittivity.", "pressure_at_this_lattice_GPa": -0.8, "static_permittivity": null, "electronic_permittivity": 5.65}, "structure": {"about": "As relaxed above. The first 30 atoms are the film's.", "cell_in_the_plane_A": [[3.902, 0.0], [0.0, 3.902]], "symbols": "Sr O Ti O O Sr O Ti O O Sr O Ti O O Sr O Ti O O Sr O Ti O O Sr O Ti O O Ag Ag Ag Ag Ag Ag Ag Ag Ag Ag", "positions_A": "0.00 0.00 38.24; 1.95 1.95 38.46; 1.95 1.95 36.56; 3.90 1.95 36.51; 1.95 3.91 36.51; 0.00 0.00 34.51; 1.95 1.95 34.54; 1.95 1.95 32.63; 0.00 1.95 32.59; 1.95 0.00 32.59; 0.00 0.00 30.66; 1.95 1.95 30.64; 1.95 1.95 28.73; 0.00 1.95 28.68; 1.95 0.00 28.68; 0.00 0.00 26.77; 1.95 1.95 26.73; 1.95 1.95 24.84; 0.00 1.95 24.77; 1.95 0.00 24.77; 0.00 0.00 22.87; 1.95 1.95 22.82; 1.95 1.95 20.95; 0.00 1.95 20.86; 1.95 0.00 20.86; 3.90 3.91 18.91; 1.95 1.95 18.90; 1.95 1.95 17.09; 0.00 1.95 16.98; 1.95 0.00 16.98; 1.95 0.00 6.00; 1.95 1.95 8.14; 1.95 0.00 10.29; 1.95 1.95 12.46; 1.95 0.00 14.57; 0.00 1.95 6.00; 0.00 0.00 8.14; 0.00 1.95 10.29; 3.90 0.00 12.43; 3.90 1.95 14.57"}, "run_times": ["structure search with the learned potential PET-MAD and D3 (40 atoms): 67 s on 16 vCPUs (AMD EPYC).", "r²SCAN+rVV10 relaxation of the stack in our DFT code (40 atoms): 61 s on 16 vCPUs (AMD EPYC).", "r²SCAN+rVV10 gating of the stack in our DFT code, with no result, 2 runs: 73 to 75 s each on 16 vCPUs (AMD EPYC).", "r²SCAN+rVV10 dielectric response of the bulk crystal in our DFT code (5 atoms): 20 s on 16 vCPUs (AMD EPYC)."]}